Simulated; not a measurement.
{"formula": "BaIrCuZn", "space_group": "R3m", "property": "plasma frequency and Fermi velocity", "method": {"name": "r²SCAN", "program": "The DFT code and BoltzTraP2 26.3.1", "known_error": "In our tests on 28 metals, its plasma frequencies missed the measured ones by 13% in the median and were mostly too high, most of all in the magnets Fe and FeSn, at 1.7 and 2.6 times the measured."}, "notes": ["BoltzTraP2 interpolated the bands from 1744 irreducible k-points. The sums over the Fermi surface are at 300 K, without spin–orbit coupling. The plasma frequency is Drude's, unscreened. All electrons are taken to have one mean free path λ, which isn't calculated. Correlations that make electrons heavier are left out."], "structure": {"cell": {"a": 4.366, "c": 16.528}, "sites": [["Ba", "3a", 0, 0, 0], ["Ir", "3a", 0, 0, 0.1863], ["Cu", "3a", 0, 0, 0.8187], ["Zn", "3a", 0, 0, 0.5094]], "relaxed_in": "r²SCAN", "starting_structure": "a calculated one from the Alexandria database"}, "values": {"plasma_frequency_eV": 4.17, "rms_fermi_velocity_1e5_m_per_s": 5.46, "resistivity_times_mean_free_path_1e-16_ohm_m2": 16.3, "lowest_plasma_frequency_eV": 2.4, "highest_plasma_frequency_eV": 4.82, "resistivity_times_mean_free_path_along_best_axis_1e-16_ohm_m2": 12.4, "resistivity_times_mean_free_path_along_worst_axis_1e-16_ohm_m2": 44.5}, "ground_state": {"method": "r²SCAN", "program": "dft", "energy_above_hull_meV_per_atom": 37, "magnetic_order": "none"}, "notes_on_the_results": {"notes": ["The plasma frequency is 4.82 eV in the ab plane and 2.40 along c, with a root mean square of 4.17. On their own k-mesh, these sums have 0.51 states per eV and atom at the Fermi level.", "The resistivity times λ is 12.4 × 10⁻¹⁶ Ω m² in the ab plane and 44.5 along c, with a harmonic mean of 16.3."]}, "run_times": {"this_property": ["r²SCAN single point with band energies, 5 runs (4 atoms, 675 k-points): from 14 s (bands at 101 k-points) to 27 s (bands at 320 k-points) on 4 vCPUs (AMD EPYC), summing to 1.9 min.", "r²SCAN single point with band energies, 2 runs (4 atoms, 675 k-points): 12 s (bands at 638 k-points) and 25 s (bands at 1,744 k-points) on 16 vCPUs (AMD EPYC).", "BoltzTraP2, band interpolation and Boltzmann transport, 4 runs (4 atoms, 2 bands): from 4 s (101 irreducible k-points) to 15 s (1,744 irreducible k-points) on 4 vCPUs (Intel Xeon), summing to 30 s.", "Together these used 19 vCPU-minutes."]}}